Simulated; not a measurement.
{"formula": "Hf2ON2", "space_group": "P1", "property": "Bader charges", "method": {"name": "r²SCAN, with Bader's analysis of the density", "program": "our DFT code", "known_error": "In our tests on over 100 crystals, our DFT code's and VASP's mean charges of an element differed by 0.01 e in the median, and by about 0.3 e at most, in perchlorates, where our DFT code's match a calculation with all the electrons."}, "notes": ["A Bader charge is not an oxidation state: in a salt it's usually smaller, and in an alloy it also counts how the atoms share the space.", "Our own script averages the atoms' charges, and gives any maximum of the density on a bond between two like atoms of a non-metal or metalloid to those atoms.", "The values leave out spin–orbit coupling.", "The remaining notes are on the crystal's structure and ground state.", "The gap in r²SCAN is typically 20 to 30% too narrow, by our tests."], "caution": "The crystal's structure or ground state is in some doubt; see the notes after the results.", "structure": {"cell": {"a": 5.414, "b": 5.459, "c": 10.171, "alpha": 75.58, "beta": 75.03, "gamma": 60.67}, "sites": [["Hf", "1a", 0, 0, 0], ["Hf", "1a", 0.0895, 0.1369, 0.678], ["Hf", "1a", 0.2599, 0.2512, 0.2506], ["Hf", "1a", 0.3688, 0.3516, 0.9294], ["Hf", "1a", 0.4919, 0.4934, 0.5001], ["Hf", "1a", 0.5839, 0.625, 0.1783], ["Hf", "1a", 0.7346, 0.7636, 0.7492], ["Hf", "1a", 0.8665, 0.8704, 0.427], ["O", "1a", 0.0385, 0.7448, 0.8456], ["O", "1a", 0.4872, 0.8029, 0.5932], ["O", "1a", 0.8531, 0.5584, 0.3395], ["O", "1a", 0.9818, 0.3102, 0.0909], ["N", "1a", 0.0926, 0.51, 0.5846], ["N", "1a", 0.2575, 0.8597, 0.3386], ["N", "1a", 0.2832, 0.6092, 0.0922], ["N", "1a", 0.3384, 0.0523, 0.8407], ["N", "1a", 0.5572, 0.2576, 0.3386], ["N", "1a", 0.5879, 0.0129, 0.0858], ["N", "1a", 0.7455, 0.3574, 0.8334], ["N", "1a", 0.7926, 0.1026, 0.5895]], "relaxed_in": "r²SCAN", "starting_structure": "a calculated one from the Materials Project"}, "values": {"mean_charges_e": {"Hf": 2.51, "O": -1.42, "N": -1.8}, "mean_basin_volumes_Å3": {"Hf": 10.7, "O": 12.9, "N": 14.2}}, "ground_state": {"method": "r²SCAN", "program": "our DFT code", "energy_above_hull_meV_per_atom": 71, "magnetic_order": "none"}, "notes_on_the_results": {"notes": ["The remaining notes are on the crystal's structure and ground state.", "The crystal lies 71 meV per atom above another structure of this formula, one from the Materials Project in space group P1 too but with its atoms arranged differently."]}, "run_times": {"this_property": ["Our DFT code, r²SCAN single point with Bader charges (20 atoms, 168 k-points): 46 s on 16 vCPUs (Intel Xeon)."]}}